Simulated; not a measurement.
{"formula": "MgIn2GeO6", "space_group": "R3", "property": "electric field gradients and quadrupole couplings", "method": {"name": "r²SCAN", "program": "dft", "known_error": "In our tests on 74 crystals, 83 quadrupole couplings of various elements lay typically 10% from the measured ones, and within 25% four times in five, though small ones can be far off."}, "notes": ["The gradients are for atoms at rest. Vzz is the tensor's principal value of largest size. A coupling is the size of eQVzz/h, for the isotope's tabulated quadrupole moment Q (Stone, IAEA, INDC(NDS)-0833, 2021). A site's number counts its element's sites in the structure's order.", "Spin–orbit coupling is left out, which can move the gradients at and beside In. In our tests it moved some heavy elements' by next to nothing, and Bi's in Bi₂Se₃ by over half.", "The remaining notes are on the crystal's structure and ground state.", "The gap in r²SCAN is typically 20 to 30% too narrow, by our tests."], "caution": "Some of these results are doubtful; see the notes after them.", "structure": {"cell": {"a": 5.249, "c": 13.837}, "sites": [["Mg", "3a", 0, 0, 0], ["In", "3a", 0, 0, 0.2176], ["In", "3a", 0, 0, 0.721], ["Ge", "3a", 0, 0, 0.5081], ["O", "9b", 0.0279, 0.7296, 0.5987], ["O", "9b", 0.0505, 0.3363, 0.1054]], "relaxed_in": "r²SCAN", "starting_structure": "a calculated one from the Alexandria database"}, "values": {"sites": {"Mg": {"Vzz_1e21_V_per_m2": 0.5, "asymmetry": 0.0, "isotope": "25Mg", "quadrupole_coupling_size_MHz": 2.41, "highest_NQR_line_MHz": 0.724}, "In1": {"Vzz_1e21_V_per_m2": 10.4, "asymmetry": 0.0, "Vzz_axis": "along c", "isotope": "115In", "quadrupole_coupling_size_MHz": 193, "highest_NQR_line_MHz": 32.2}, "In2": {"Vzz_1e21_V_per_m2": 5.57, "asymmetry": 0.0, "Vzz_axis": "along c", "isotope": "115In", "quadrupole_coupling_size_MHz": 104, "highest_NQR_line_MHz": 17.3}, "Ge": {"Vzz_1e21_V_per_m2": 0.58, "asymmetry": 0.0, "isotope": "73Ge", "quadrupole_coupling_size_MHz": 2.75, "highest_NQR_line_MHz": 0.458}, "O1": {"Vzz_1e21_V_per_m2": -5.26, "asymmetry": 0.53, "isotope": "17O", "quadrupole_coupling_size_MHz": 3.25, "highest_NQR_line_MHz": 0.931}, "O2": {"Vzz_1e21_V_per_m2": 6.59, "asymmetry": 0.93, "isotope": "17O", "quadrupole_coupling_size_MHz": 4.08, "highest_NQR_line_MHz": 1.09}}}, "ground_state": {"method": "r²SCAN", "program": "dft", "energy_above_hull_meV_per_atom": 42, "magnetic_order": "none"}, "notes_on_the_results": {"notes": ["By Löwdin's projections, In1's p orbital along the axis of Vzz holds 0.39 electrons, and the two across it 0.40 each on average; In2's p orbital along the axis of Vzz holds 0.38 electrons, and the two across it 0.41 each on average. These counts move charge from anions to cations, so they compare only between sites with like neighbours, and to about 0.03 electron. In our tests an imbalance of under 0.2 electron followed the gradient poorly.", "Where the asymmetry is near 1, Vzz's sign and axis say little."]}, "run_times": {"this_property": ["r²SCAN single point with electric field gradients (10 atoms, 7×7×7 k-mesh): 12 s on 4 vCPUs (AMD EPYC).", "r²SCAN single point (10 atoms, 7×7×7 k-mesh): 15 s on 4 vCPUs (AMD EPYC).", "Together these used 1.8 vCPU-minutes."]}}